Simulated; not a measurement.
{"what": "The least recoil energy that knocks HfF₂ off a surface, as in sputtering and in the ion step of plasma atomic layer etching", "surface": "a rearranged form of amorphous HfO₂ with F, then modified (added HF: 8 in the cell, or 6.7 per nm²)", "kick": "It's given to the group HfF₂, led by its Hf, along the outward normal. All its atoms get the same velocity, whereas a real collision usually hits one. Of a recoil of the Hf alone, only 82% would be the motion of the group as a whole, so its threshold could be quite different.", "series": "Other records change the material, its ending, the modifier, its coverage, the kicked atoms or the angle.", "method": "Born–Oppenheimer molecular dynamics in plane-wave PAW DFT, with r²SCAN in VASP, a cutoff of 400 eV and no dipole correction. It has Γ alone, Gaussian smearing of 0.08 eV, whose free energy it follows, and the PAW files F, H, Hf_pv and O.", "search": "The kicked atoms are given one common velocity, and the rest start still, at 0 K. Velocity Verlet moves them on VASP's forces, with no thermostat and a time step that keeps each move under about 0.1 Å. As bonds stretch, the electrons are solved again from spin-polarised starts, and a lower state is taken. A trial near the threshold then goes back to about where that state became the lower. The energy that it still gains is added to the outward motion of the kicked atoms and their ligands. A trial ends once the leading atom has turned back, or has come clear, with whatever it carries, by 2.5 Å more than the covalent radii's sum and at least 4 Å, or by 0.8 Å less once it's over the whole slab and pulled by under 0.2 eV/Å. One that does neither in 1.6 ps or 700 steps, or that nears the slab's next image, counts as not leaving. One that is clear counts as leaving if it has energy to spare. That is its kinetic energy along the normal, less the binding that remains and the numerical drift of the total energy, of which a hot molecule, or one with atoms that weren't kicked, is charged only its rise's share. The binding comes from the slab and the fragment calculated apart, each neutral and as it stands. Kicks are tried until one that takes it off and one that doesn't lie within 6%. That assumes that a stronger kick never does less, which can fail where the atom runs into others or can take them with it. Where that seemed likely, a weaker kick was tried too.", "limits": "This is one site and one direction, and counts only the first flight. What leaves is taken to be neutral, and the electrons stay in their lowest state that was found. Their total spin is free to change, which a real flight may be too quick for, and would then cost more. There are no vibrations, which would spread the threshold, and no spin–orbit coupling, which would lower it for a heavy open-shell atom. It isn't the ion energy at which sputtering begins, since an ion passes on only part of its energy, and that has to be turned outwards.", "check_against_measurements": "Three thresholds in r²SCAN were checked against electron-beam damage. A threshold's largest part is the energy to free an atom, which was checked by 24 elements' cohesive energies, without zero-point or spin–orbit terms. In r²SCAN those are a mean of 0.36 eV (6%) off, and the differences between elements 0.51 eV (25%), of which 94% have the right sign. The three thresholds meet the marks that were set beforehand, and those differences miss theirs, of 20%. Neither check has a surface of this sort, so it's unchecked.", "slab": "Hf₂₈F₁₆H₁₄O₅₅, over 119 Å². The slab was cut from a glass that the learned potential PET-MAD-S 1.6 quenched from the melt, and that r²SCAN+rVV10 relaxed to zero stress. Its lower part is held, and carries three split water molecules. That potential placed the water, and annealed the slab, and r²SCAN+rVV10 then chose among several forms. The top's F atoms took the places of the hydroxyls from four split water molecules. This is one patch of 1.2 nm² of one glass, whose sites differ from each other and from other patches'. All that, and any count in its name, describes the surface as it was first made. A further search with nothing added, on learned potentials and then in DFT, found a rearranged form, which is the start here. Its energy against the first, in eV a cell, is -0.29 in r²SCAN+rVV10, -0.28 in RPBE and -0.23 in rev-vdW-DF2. Back bonds broken: 5 Hf–F and 4 Hf–O. New ones: 3 Hf–O and 4 Hf–F. A real surface needn't have this form. The modified layer is the lowest, in r²SCAN+rVV10 in our DFT code, of those that learned potentials proposed after 10,737 trial structures. A plasma leaves a layer that is less ordered, and often thicker. Its lattice is r²SCAN+rVV10's, from our DFT code. Its free atoms were relaxed in r²SCAN in VASP, to a largest force of 0.02 eV/Å.", "threshold_in_r²SCAN": {"eV": 6.01, "between_eV": [5.975, 6.304], "found": "where the spare energy vanishes, by interpolation", "the_Hf_leaves_just_above_it_as": "HfF₄"}, "the_kicked_atoms": {"about": "In r²SCAN, before the kick. Bonds are judged by distance, up to 1.25 times the covalent radii's sum, but none is counted between a compound's cations, and only one for an H on a non-metal. Bader's charges scatter by about 0.1 e between like atoms.", "kicked_mass_Da": 216.5, "depth_of_the_Hf_under_the_highest_atom_Å": 1.62, "bonds_to_the_rest_Å": {"Hf–F": [2.06, 2.08, 2.12, 2.14, 2.16]}, "bonds_within_the_group_Å": {"Hf–F": [1.89, 1.98]}, "Bader_charges_e": {"the_kicked_Hf": 2.78, "the_whole_group": 1.37, "mean_of_the_atoms_that_hold_it": {"F": -0.74}}, "the_slab's_gap_on_these_k_points_eV": 4.53}, "frozen_removal_energy": {"about": "The energy to take the kicked atoms far away with every atom frozen, theirs and the slab's, as single points on the r²SCAN structure. The slab and the free atoms are each neutral, and each the lowest that a few starting spins led to. The other methods start from r²SCAN's electronic states, and only rVV10 has long-range dispersion. Nothing relaxes, so it's more than a desorption energy.", "eV": {"r²SCAN": 16.51, "r²SCAN+rVV10": 16.84, "PBEsol": 15.69, "RPBE": 13.89, "HSE06": 17.02}, "the_methods": "agree that it costs energy", "spread_eV": 3.13, "spread_%_of_r²SCAN's": 19.0, "moments_in_r²SCAN_μB": {"free HfF₂": 0, "the slab that is left": 1.99}}, "trials_in_r²SCAN": [{"kick_eV": 5.664, "outcome": "HfF₄ comes clear, but would fall back", "after_fs": 876, "steps_calculated": 584, "highest_rise_of_the_group's_centre_Å": 3.14, "kinetic_energy_along_the_normal_eV": 0.0, "binding_that_remains_eV": 0.27, "spare_eV": -0.35, "drift_of_the_total_energy_%_of_the_kick": 22.5}, {"kick_eV": 5.975, "outcome": "HfF₄ comes clear, but would fall back", "after_fs": 487, "steps_calculated": 325, "highest_rise_of_the_group's_centre_Å": 3.28, "binding_that_remains_eV": 0.16, "spare_eV": -0.03, "drift_of_the_total_energy_%_of_the_kick": 12.9}, {"kick_eV": 6.304, "outcome": "HfF₄ leaves", "after_fs": 408, "steps_calculated": 272, "highest_rise_of_the_group's_centre_Å": 3.37, "binding_that_remains_eV": 0.01, "spare_eV": 0.3, "drift_of_the_total_energy_%_of_the_kick": 10.6}, {"kick_eV": 6.651, "outcome": "HfF₄ leaves", "after_fs": 318, "steps_calculated": 212, "highest_rise_of_the_group's_centre_Å": 3.16, "binding_that_remains_eV": 0.1, "spare_eV": 0.42, "drift_of_the_total_energy_%_of_the_kick": 7.8}, {"kick_eV": 7.017, "outcome": "HfF₄ leaves", "after_fs": 297, "steps_calculated": 198, "highest_rise_of_the_group's_centre_Å": 3.29, "binding_that_remains_eV": 0.12, "spare_eV": 0.61, "drift_of_the_total_energy_%_of_the_kick": 6.9}, {"kick_eV": 8.43, "outcome": "HfF₄ leaves", "after_fs": 237, "steps_calculated": 158, "highest_rise_of_the_group's_centre_Å": 3.6, "kinetic_energy_along_the_normal_eV": 1.91, "binding_that_remains_eV": 0.06, "spare_eV": 1.74, "drift_of_the_total_energy_%_of_the_kick": 5.2}, {"kick_eV": 14.05, "outcome": "HfF₄ leaves", "after_fs": 127, "steps_calculated": 85, "highest_rise_of_the_group's_centre_Å": 3.29, "kinetic_energy_along_the_normal_eV": 7.07, "binding_that_remains_eV": 0.26, "spare_eV": 6.64, "drift_of_the_total_energy_%_of_the_kick": 2.7}, {"kick_eV": 23.41, "outcome": "HfF₄ leaves", "after_fs": 105, "steps_calculated": 70, "highest_rise_of_the_group's_centre_Å": 3.82, "kinetic_energy_along_the_normal_eV": 15.03, "binding_that_remains_eV": 0.19, "spare_eV": 14.62, "drift_of_the_total_energy_%_of_the_kick": 1.6}], "the_slowest_flight_that_left": {"about": "In r²SCAN, after the kick of 6.304 eV. The rise, the kinetic energy and the pull are along the normal, for the centre of mass of the kicked atoms with any ligands that hung on them, less any that have broken away. Their moment is that within the PAW spheres, which hold only part of it.", "columns": ["fs", "rise_Å", "kinetic_energy_eV", "the_cell's_potential_energy_eV", "pull_back_eV_per_Å", "moment_μB"], "rows": [[23.8, 0.53, 4.4, 1.53, 5.6, 0.0], [53.8, 1.01, 1.83, 2.68, 3.69, 0.0], [98.8, 1.5, 1.06, 3.52, 1.2, 0.0], [155.8, 2.0, 0.69, 3.96, 1.46, 0.0], [230.8, 2.51, 0.33, 4.37, 0.24, 0.0], [337.3, 3.0, 0.24, 4.4, 0.23, 0.0]], "hardest_pull_eV_per_Å": 5.85, "at_a_rise_of_Å": 0.67, "as_HfF₄_comes_clear": {"angle_from_the_normal_deg": 39, "kinetic_energy_of_its_sideways_motion_eV": 0.27, "kinetic_energy_of_its_rotation_and_vibration_eV": 0.57, "kinetic_energy_of_the_slab_eV": 1.38, "largest_move_of_an_atom_of_the_slab_Å": 1.86}}, "tests_of_the_method": {"The frozen removal energy in r²SCAN on a shifted 2×2 mesh": {"eV": 16.51, "difference_eV": 0.0, "difference_%": 0.0}}, "structure": {"about": "In Å, with atoms counted from 0.", "cell": [[11.045, 0.0, 0.0], [-0.301, 10.819, 0.0], [0.0, 0.0, 26.9]], "symbols": ["O", "O", "O", "Hf", "Hf", "O", "O", "O", "Hf", "O", "Hf", "Hf", "O", "O", "O", "O", "O", "Hf", "O", "Hf", "Hf", "O", "O", "O", "O", "O", "O", "Hf", "O", "O", "Hf", "O", "Hf", "Hf", "O", "Hf", "O", "O", "O", "Hf", "O", "H", "H", "O", "H", "H", "O", "H", "H", "O", "Hf", "O", "O", "O", "O", "O", "Hf", "Hf", "O", "O", "Hf", "O", "O", "Hf", "O", "O", "O", "O", "Hf", "O", "Hf", "O", "Hf", "O", "O", "O", "O", "Hf", "Hf", "Hf", "Hf", "O", "O", "O", "Hf", "O", "O", "Hf", "O", "F", "F", "F", "F", "F", "F", "F", "H", "F", "F", "F", "H", "H", "F", "F", "F", "F", "H", "F", "H", "F", "H", "H", "H"], "positions": [[4.261, 1.958, 4.916], [9.528, 8.735, 4.066], [10.165, 4.413, 4.75], [1.026, 4.792, 4.981], [-0.088, 9.996, 4.558], [4.146, 7.474, 2.655], [6.901, 8.256, 4.61], [1.971, 3.436, 3.627], [3.057, 7.979, 4.209], [5.046, 4.194, 6.951], [2.333, 1.742, 4.914], [5.618, 2.347, 6.356], [9.872, 0.572, 5.287], [7.57, 2.533, 5.751], [1.544, 9.102, 3.87], [0.983, 5.385, 6.872], [2.018, 6.307, 4.3], [8.725, 8.243, 5.782], [9.403, 6.454, 6.39], [8.717, 4.309, 6.109], [5.617, 9.168, 6.042], [10.53, 9.066, 6.431], [4.279, 2.08, 8.061], [5.564, 0.263, 6.567], [1.72, 0.124, 5.932], [3.958, 7.954, 6.117], [6.887, 7.56, 6.973], [8.797, 1.012, 6.78], [7.66, 9.826, 6.836], [9.74, 2.813, 7.216], [-0.152, 6.857, 7.828], [7.726, 4.499, 7.956], [0.732, 10.249, 7.7], [0.517, 3.438, 7.92], [1.548, 3.061, 6.13], [6.206, 5.764, 7.69], [1.466, 8.172, 7.661], [6.846, 1.814, 8.203], [5.192, 9.052, 8.168], [3.387, 7.977, 8.179], [6.962, 5.309, 5.578], [6.879, 6.044, 4.958], [6.892, 8.544, 3.691], [1.034, 0.885, 3.479], [0.503, 1.544, 3.021], [2.618, 3.776, 3.006], [4.565, 9.685, 4.312], [4.377, 10.627, 4.22], [3.936, 6.808, 2.0], [4.19, 6.137, 8.408], [4.096, 3.921, 8.854], [9.427, 8.095, 8.714], [9.913, 0.18, 8.261], [10.413, 5.117, 8.736], [5.929, 4.472, 9.663], [2.76, 10.165, 8.53], [5.197, 0.3, 8.629], [7.408, 8.785, 8.766], [0.939, 1.466, 8.307], [3.877, 3.026, 10.75], [7.516, 3.15, 9.507], [-0.052, 3.109, 10.147], [0.384, 7.015, 10.257], [5.081, 6.825, 13.296], [6.928, 6.902, 9.347], [0.355, 9.887, 9.751], [4.296, 0.429, 10.418], [6.541, 10.491, 9.652], [10.708, 1.081, 9.931], [8.393, 4.398, 10.816], [10.349, 5.153, 10.771], [8.738, 1.606, 10.293], [2.288, 10.184, 10.597], [2.135, 3.935, 9.127], [5.996, 0.027, 12.386], [8.151, 9.13, 10.697], [2.922, 8.127, 10.243], [10.057, 8.519, 10.76], [7.211, 6.029, 11.101], [7.807, 0.129, 11.392], [4.56, 1.59, 12.066], [1.576, 1.131, 10.909], [11.15, 13.501, 12.815], [0.708, 6.801, 13.376], [1.878, 3.133, 11.122], [9.095, 6.723, 11.131], [1.291, 5.038, 11.492], [2.011, 6.946, 11.625], [7.923, 9.89, 13.331], [1.196, 8.912, 11.937], [3.323, -0.013, 12.578], [-1.074, 8.506, 12.811], [2.951, 2.534, 12.943], [6.344, 2.05, 10.948], [5.753, 2.412, 13.465], [7.975, 1.761, 12.973], [5.448, 10.09, 12.951], [4.747, 5.915, 14.92], [3.625, 5.77, 12.098], [3.28, 7.849, 13.083], [8.709, 9.291, 13.296], [7.191, 9.386, 13.736], [5.552, 8.614, 13.995], [5.508, 7.382, 11.357], [10.145, 4.813, 12.838], [10.074, -0.08, 11.587], [7.062, 2.087, 13.277], [7.186, 6.915, 13.052], [10.856, 3.432, 13.079], [5.925, 5.062, 12.435], [0.086, 7.562, 13.479], [0.142, 5.986, 13.39], [11.533, 13.077, 13.593]], "held_atoms": [0, 1, 2, 3, 4, 5, 6, 7, 8, 9, 10, 11, 12, 13, 14, 15, 16, 17, 18, 19, 20, 21, 22, 23, 24, 25, 26, 27, 28, 29, 30, 31, 32, 33, 34, 35, 36, 37, 38, 39, 40, 41, 42, 43, 44, 45, 46, 47, 48], "kicked_atoms": [63, 97, 102], "direction_of_the_kick": [0, 0, 1], "moves_of_over_0.2_Å_by_the_end_of_the_trial_at_6.304_eV": {"O 62": [0.19, -0.01, -0.27], "Hf 63": [1.42, -0.31, 3.62], "O 64": [-0.21, 0.08, 0.06], "O 69": [0.13, -0.03, -0.2], "Hf 70": [0.05, -0.03, -0.22], "O 75": [0.28, 0.24, -0.24], "O 76": [0.13, 0.14, -0.08], "Hf 77": [0.06, -0.12, -0.22], "O 82": [0.14, 0.25, -0.01], "O 83": [0.14, 0.05, -0.24], "O 85": [0.05, -0.07, -0.26], "Hf 87": [0.18, -0.08, -0.2], "F 89": [0.59, -0.05, 0.21], "F 90": [0.06, 0.22, 0.07], "F 91": [0.2, 0.08, -0.23], "F 94": [0.07, -0.22, 0.3], "F 95": [0.16, -0.15, 0.17], "H 96": [0.19, 0.17, 0.14], "F 97": [2.28, -0.53, 0.58], "F 98": [0.39, 0.63, -0.34], "F 99": [2.89, 0.14, 2.73], "H 100": [0.27, 0.36, -0.06], "H 101": [0.48, -0.51, -0.78], "F 102": [-0.57, -2.86, 3.82], "F 103": [1.6, 0.12, 0.95], "F 105": [-0.04, 0.39, 0.22], "H 106": [0.19, -0.15, 0.21], "F 107": [0.7, 0.01, 5.15], "H 108": [0.03, 0.19, -0.12], "F 109": [0.48, -0.32, -0.01], "H 110": [0.2, 0.1, -0.25], "H 111": [0.09, 0.08, -0.21], "H 112": [-0.34, -0.1, -0.23]}}, "run_times": ["r²SCAN relaxation in VASP (113 atoms): 659 s on 32 vCPUs (AMD EPYC).", "single point in VASP (r²SCAN), 12 runs (108 to 113 atoms): 111 to 2,346 s each on 32 vCPUs (AMD EPYC, Intel Xeon).", "single points of a free atom or molecule in VASP, in several spin states (r²SCAN), 9 runs (3 to 5 atoms): 145 to 991 s each on 16 vCPUs (AMD EPYC, Intel Xeon).", "a leg of a r²SCAN trajectory in VASP, 20 runs (113 atoms): 661 to 4,889 s each on 32 vCPUs (AMD EPYC, Intel Xeon).", "single points in VASP (r²SCAN, r²SCAN+rVV10, PBEsol, RPBE), 2 runs (110 to 113 atoms): 171 to 2,719 s each on 32 vCPUs (AMD EPYC).", "single points of a free atom or molecule in VASP, in several spin states (r²SCAN, r²SCAN+rVV10, PBEsol, RPBE) (3 atoms): 258 s on 16 vCPUs (Intel Xeon).", "r²SCAN single point in VASP, with Bader's charges by critic2 (113 atoms): 109 s on 32 vCPUs (AMD EPYC).", "single points in VASP (r²SCAN, HSE06), 2 runs (110 to 113 atoms): 781 to 2,914 s each on 32 vCPUs (AMD EPYC, Intel Xeon).", "single points of a free atom or molecule in VASP, in several spin states (r²SCAN, HSE06) (3 atoms): 523 s on 16 vCPUs (AMD EPYC)."]}